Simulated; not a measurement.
{"formula": "Eu(SeO3)Cl", "space_group": "Pnma", "property": "phonon spectrum", "method": {"name": "harmonic phonons by finite displacements in r²SCAN", "program": "The DFT code for the forces and phonopy 4.13 for the interpolation, with our own scripts for the force constants and sums", "known_error": "In our tests of r²SCAN on magnetic insulators, mostly with a U, the highest optical frequency at Γ, without any longitudinal shift, was typically 1% from the measured one and at worst 35% (17 crystals), and the entropy, which lacks the spins' part, up to 22% too low (4)."}, "notes": ["The force constants are from frozen waves at 8 distinct wavevectors, on a superlattice that is at least 14 Å across.", "Its magnetic state has less symmetry than its space group, as has any distortion that comes with it, which can split modes, and where it makes two kinds of one named point, the softer is listed.", "The LO–TO splitting is from Born charges and ε∞ found by perturbation theory with PBEsol+U, on the crystal as relaxed in PBEsol+U, with a U of 8.8 eV on Eu, so the longitudinal modes and the highest frequency are less sure than the rest.", "The optical frequencies at Γ are without the shift of the longitudinal modes.", "The sums over the modes are given whether or not the crystal survives to each temperature, and leave out anharmonicity, thermal expansion and the spins' part.", "An instability between the calculated wavevectors could be missed, as could a weak one to a uniform strain.", "The Debye temperature is that of a Debye spectrum with the same mean frequency, and can lie far from the usual one, which rests on the sound waves.", "The dispersion's lines are in the reciprocal axes of the conventional cell, and run from Γ up to the wave that doubles the primitive cell. A point with * is interpolated, which is least sure for the lowest branches, and can make a real mode imaginary. At ζ = 0 the longitudinal modes have their shift for that direction. The moments make some equivalent directions unlike. Each line is only one of those, and its indices don't say which.", "Wavevectors q are in the reciprocal axes of the conventional cell.", "The remaining notes are on the crystal's structure and ground state.", "r²SCAN puts Eu's filled 4f levels too high, which narrows the gap of a compound of divalent Eu or closes it, and its volume can be 5% too small. It also binds trivalent Eu too weakly, by about 0.6 eV for each Eu atom beyond its usual error, in our test against measurement.", "Beside the open 4f shell of trivalent Ce, Eu or Yb, the gap in r²SCAN usually opens at the 4f levels, and was 4 to 8 times too narrow in our tests on five oxides.", "r²SCAN can choose the wrong magnetic order, or give one to a crystal that really has none."], "caution": "The crystal's structure or ground state is in some doubt; see the notes after the results.", "values": {"has_imaginary_modes": false, "highest_frequency_cm-1": 869, "optical_frequencies_at_gamma_cm-1": [33, 52, 54, 55, 58, 61, 64, 68, 77, 78, 83, 87, 88, 99, 100, 104, 107, 107, 112, 120, 132, 135, 139, 144, 148, 150, 162, 169, 176, 182, 186, 191, 196, 202, 207, 211, 215, 216, 223, 230, 230, 263, 269, 273, 274, 316, 328, 329, 329, 410, 417, 424, 426, 464, 474, 480, 489, 644, 644, 685, 689, 699, 719, 745, 790, 832, 840, 843, 846], "highest_longitudinal_frequency_at_gamma_cm-1": 869, "frequencies_at_zone_boundary_cm-1": {"q = (1/2, 0, 0)": [21, 21, 44, 44, 53, 53, 54, 54, 63, 63, 68, 68, 87, 87, 91, 91, 100, 100, 115, 115, 118, 118, 130, 130, 133, 133, 136, 136, 150, 150, 173, 173, 180, 180, 198, 198, 205, 205, 215, 215, 222, 222, 240, 240, 267, 267, 274, 274, 320, 320, 331, 331, 418, 418, 426, 426, 470, 470, 497, 497, 644, 644, 686, 686, 708, 708, 773, 773, 838, 838, 844, 844], "q = (1/2, 0, 1/2)": [24, 24, 35, 35, 59, 59, 61, 61, 69, 69, 77, 77, 81, 81, 92, 92, 98, 98, 99, 99, 111, 111, 117, 117, 144, 144, 148, 148, 151, 151, 176, 176, 181, 181, 198, 198, 212, 212, 214, 214, 221, 221, 232, 232, 269, 269, 271, 271, 322, 322, 329, 329, 420, 420, 422, 422, 473, 473, 485, 485, 644, 644, 687, 687, 723, 723, 770, 770, 840, 840, 845, 845], "q = (0, 0, 1/2)": [26, 26, 44, 44, 57, 57, 65, 65, 69, 69, 74, 74, 87, 87, 90, 90, 92, 92, 94, 94, 112, 112, 127, 127, 132, 132, 139, 139, 151, 151, 174, 174, 182, 182, 193, 193, 212, 212, 218, 218, 226, 226, 244, 244, 265, 265, 275, 275, 321, 321, 330, 330, 413, 413, 426, 426, 468, 468, 485, 485, 644, 644, 687, 687, 729, 729, 775, 775, 839, 839, 855, 855], "q = (0, 1/2, 0)": [37, 37, 41, 41, 51, 51, 64, 64, 72, 72, 80, 80, 96, 96, 101, 101, 107, 107, 121, 121, 125, 125, 127, 127, 132, 132, 134, 134, 144, 144, 158, 158, 195, 195, 197, 197, 209, 209, 211, 211, 216, 216, 219, 219, 271, 271, 282, 282, 324, 324, 334, 334, 414, 414, 425, 425, 466, 466, 480, 480, 664, 664, 709, 709, 739, 739, 754, 754, 836, 836, 842, 842], "q = (0, 1/2, 1/2)": [37, 41, 52, 53, 65, 66, 66, 67, 73, 76, 79, 79, 86, 88, 99, 100, 102, 103, 118, 118, 122, 123, 127, 130, 131, 133, 139, 141, 141, 144, 151, 151, 186, 188, 198, 199, 211, 212, 216, 218, 218, 220, 221, 221, 277, 277, 278, 279, 324, 324, 333, 335, 411, 412, 425, 426, 465, 465, 480, 481, 664, 669, 693, 695, 725, 728, 767, 769, 835, 836, 844, 858], "q = (1/2, 1/2, 1/2)": [49, 49, 51, 51, 59, 59, 60, 60, 80, 80, 81, 81, 91, 91, 93, 93, 112, 112, 115, 115, 126, 126, 128, 128, 129, 129, 130, 130, 153, 153, 155, 155, 197, 197, 198, 198, 211, 211, 212, 212, 216, 216, 217, 217, 276, 276, 277, 277, 328, 328, 329, 329, 420, 420, 421, 421, 473, 473, 474, 474, 672, 672, 678, 678, 747, 747, 751, 751, 838, 838, 842, 842], "q = (1/2, 1/2, 0)": [52, 52, 53, 53, 57, 57, 59, 59, 78, 78, 78, 78, 104, 104, 105, 105, 110, 110, 113, 113, 120, 120, 121, 121, 137, 137, 137, 137, 147, 147, 147, 147, 193, 193, 193, 193, 210, 210, 211, 211, 218, 218, 222, 222, 276, 276, 277, 277, 328, 328, 329, 329, 421, 421, 421, 421, 474, 474, 475, 475, 677, 677, 680, 680, 746, 746, 748, 748, 838, 838, 839, 839]}, "dispersion_cm-1": {"(ζ, 0, 0)": {"ζ = 0": [0, 0, 0, 33, 52, 54, 55, 58, 61, 64, 68, 77, 83, 86, 87, 88, 99, 100, 106, 107, 107, 112, 120, 132, 135, 139, 144, 148, 150, 163, 169, 176, 182, 186, 196, 202, 205, 209, 211, 215, 216, 230, 230, 252, 263, 269, 273, 274, 316, 328, 329, 329, 410, 424, 426, 432, 464, 480, 489, 514, 644, 644, 685, 689, 699, 719, 762, 790, 835, 840, 843, 846], "ζ = 1/4*": [9, 28, 30, 32, 53, 54, 55, 56, 62, 63, 66, 77, 80, 85, 88, 92, 98, 108, 109, 111, 112, 114, 126, 133, 135, 135, 138, 144, 148, 159, 168, 177, 181, 185, 196, 202, 203, 207, 212, 216, 218, 226, 234, 248, 264, 271, 271, 275, 317, 325, 330, 331, 413, 423, 425, 429, 465, 476, 491, 508, 644, 644, 685, 688, 701, 715, 765, 784, 835, 842, 843, 844], "ζ = 1/2": [21, 21, 44, 44, 53, 53, 54, 54, 63, 63, 68, 68, 87, 87, 91, 91, 100, 100, 115, 115, 118, 118, 130, 130, 133, 133, 136, 136, 150, 150, 173, 173, 180, 180, 198, 198, 205, 205, 215, 215, 222, 222, 240, 240, 267, 267, 274, 274, 320, 320, 331, 331, 418, 418, 426, 426, 470, 470, 497, 497, 644, 644, 686, 686, 708, 708, 773, 773, 838, 838, 844, 844]}, "(0, ζ, 0)": {"ζ = 0": [0, 0, 0, 33, 52, 55, 55, 58, 61, 64, 68, 77, 78, 83, 88, 99, 99, 100, 104, 107, 108, 112, 120, 132, 135, 139, 144, 150, 162, 164, 169, 176, 182, 186, 191, 196, 202, 207, 211, 215, 216, 223, 230, 230, 263, 269, 273, 298, 316, 328, 329, 339, 410, 417, 424, 426, 464, 474, 480, 489, 644, 685, 689, 698, 719, 745, 752, 790, 832, 840, 843, 846], "ζ = 1/4*": [15, 19, 45, 52, 53, 56, 59, 63, 66, 68, 68, 78, 81, 93, 99, 99, 101, 103, 105, 108, 109, 118, 118, 132, 135, 139, 141, 146, 152, 162, 163, 167, 183, 189, 195, 199, 206, 208, 212, 214, 215, 220, 223, 225, 267, 272, 275, 293, 319, 328, 330, 337, 411, 417, 424, 426, 464, 471, 480, 485, 650, 676, 695, 716, 721, 742, 746, 781, 832, 841, 841, 845], "ζ = 1/2": [37, 37, 41, 41, 51, 51, 64, 64, 72, 72, 80, 80, 96, 96, 101, 101, 107, 107, 121, 121, 125, 125, 127, 127, 132, 132, 134, 134, 144, 144, 158, 158, 195, 195, 197, 197, 209, 209, 211, 211, 216, 216, 219, 219, 271, 271, 282, 282, 324, 324, 334, 334, 414, 414, 425, 425, 466, 466, 480, 480, 664, 664, 709, 709, 739, 739, 754, 754, 836, 836, 842, 842]}, "(0, 0, ζ)": {"ζ = 0": [0, 0, 0, 33, 52, 54, 55, 58, 64, 64, 68, 77, 78, 83, 87, 88, 99, 100, 104, 107, 108, 112, 120, 132, 136, 139, 144, 148, 150, 162, 169, 176, 182, 186, 191, 196, 207, 211, 215, 216, 223, 228, 230, 263, 269, 273, 273, 275, 316, 328, 329, 329, 410, 417, 425, 426, 464, 474, 480, 494, 644, 644, 685, 689, 719, 745, 768, 790, 832, 843, 846, 869], "ζ = 1/4*": [15, 24, 31, 36, 54, 55, 60, 61, 63, 67, 70, 75, 80, 82, 89, 91, 92, 95, 100, 111, 111, 117, 117, 133, 133, 135, 142, 144, 149, 157, 169, 178, 180, 184, 191, 195, 208, 213, 216, 220, 222, 228, 233, 263, 264, 268, 274, 275, 317, 325, 329, 331, 411, 416, 426, 426, 465, 473, 481, 491, 644, 644, 686, 688, 722, 739, 769, 784, 835, 842, 848, 865], "ζ = 1/2": [26, 26, 44, 44, 57, 57, 65, 65, 69, 69, 74, 74, 87, 87, 90, 90, 92, 92, 94, 94, 112, 112, 127, 127, 132, 132, 139, 139, 151, 151, 174, 174, 182, 182, 193, 193, 212, 212, 218, 218, 226, 226, 244, 244, 265, 265, 275, 275, 321, 321, 330, 330, 413, 413, 426, 426, 468, 468, 485, 485, 644, 644, 687, 687, 729, 729, 775, 775, 839, 839, 855, 855]}}, "density_of_states": {"bin_width_cm-1": 50, "percent_of_modes": [4, 19, 17, 10, 11, 6, 6, 0, 6, 6, 0, 0, 1, 5, 3, 3, 5, 0]}, "mean_frequency_cm-1": 287, "mean_frequency_by_element_cm-1": {"Eu": 126, "Se": 250, "Cl": 132, "O": 406}, "debye_temperature_of_the_mean_frequency_K": 551, "widest_gap_cm-1": 130, "branch_groups": [{"branches": 48, "range_cm-1": [0, 298], "kinetic_energy_percent": {"O": 32, "Cl": 25, "Eu": 25, "Se": 18}}, {"branches": 4, "range_cm-1": [316, 339], "kinetic_energy_percent": {"O": 90}}, {"branches": 4, "range_cm-1": [410, 432], "kinetic_energy_percent": {"O": 79, "Se": 19}}, {"branches": 4, "range_cm-1": [464, 514], "kinetic_energy_percent": {"O": 81, "Se": 18}}, {"branches": 8, "range_cm-1": [644, 790], "kinetic_energy_percent": {"O": 85, "Se": 15}}, {"branches": 4, "range_cm-1": [832, 869], "kinetic_energy_percent": {"O": 91}}], "zero_point_energy_meV_per_atom": 53.5, "vibrational_free_energy_meV_per_atom": {"50 K": 53, "100 K": 49, "200 K": 33, "298 K": 7, "600 K": -108, "1000 K": -318}, "vibrational_entropy_J_per_K_mol_atoms": {"50 K": 3.9, "100 K": 10.4, "200 K": 20.8, "298 K": 28.4, "600 K": 43.9, "1000 K": 56.2}, "isochoric_heat_capacity_J_per_K_mol_atoms": {"50 K": 6.5, "100 K": 12.3, "200 K": 17.7, "298 K": 20.4, "600 K": 23.5, "1000 K": 24.4}, "isochoric_specific_heat_at_298_K_J_per_g_K": 0.39, "mean_on_site_force_constant_N_per_m": {"Eu": 185, "Se": 523, "Cl": 47, "O": 216}, "rms_displacement_along_one_axis_at_298_K_Å": {"Eu": 0.111, "Se": 0.12, "Cl": 0.181, "O": 0.148}, "rms_displacement_along_one_axis_at_0_K_Å": {"Eu": 0.036, "Se": 0.042, "Cl": 0.071, "O": 0.068}, "rms_displacement_by_axis_at_298_K_Å": {"Eu": {"a": 0.128, "b": 0.092, "c": 0.111}, "Se": {"a": 0.123, "b": 0.112, "c": 0.124}, "Cl": {"a": 0.152, "b": 0.235, "c": 0.142}, "O": {"a": 0.162, "b": 0.127, "c": 0.153}}}, "structure": {"cell": {"a": 7.311, "b": 7.104, "c": 8.96}, "sites": [["Eu", "4c", 0.1107, 0.25, 0.0402], ["Se", "4c", 0.2139, 0.25, 0.6345], ["Cl", "4c", 0.453, 0.25, 0.1794], ["O", "4c", 0.2567, 0.25, 0.8186], ["O", "8d", 0.1422, 0.5754, 0.0715]], "relaxed_in": "r²SCAN", "starting_structure": "a calculated one from the Materials Project"}, "ground_state": {"method": "r²SCAN", "program": "dft", "energy_above_hull_meV_per_atom": 0, "magnetic_order": "antiferromagnetic", "kind_of_order_is_decided_in_this_method": false}, "notes_on_the_results": {"notes": ["The zone's boundary is listed only where a wave doubles the cell. The softest mode there has 45% of its kinetic energy on Eu, 26% on Se, 14% on Cl and 14% on O, and moves the atoms mostly along b.", "The forces are those of its calculated antiferromagnetic order at 0 K.", "The remaining notes are on the crystal's structure and ground state.", "Its Eu has a moment of about 6 μB, which marks it as trivalent, or nearly so. The real trivalent ion has no moment in its ground state, since its orbital moment, which is left out here, cancels its spin. r²SCAN also puts its one empty majority-spin 4f level at or just above the Fermi level, which closes any real gap or makes it far too narrow.", "The magnetic order is undecided, since the states that were compared may fill their orbitals differently.", "In its magnetic order, a distortion strains the crystal by up to 0.4% and shifts atoms by up to 0.03 Å, which is averaged out in the structure that is given."]}, "run_times": {"this_property": ["r²SCAN single point, 164 runs (spin-polarised): from 86 s (48 atoms, 64 k-points) to 8.0 min (96 atoms, 32 k-points) on 16 vCPUs, summing to 11 h.", "PBEsol+U single point, 3 runs (48 atoms, spin-polarised): from 21 s (12 k-points) to 47 s (48 k-points) on 16 vCPUs (AMD EPYC), summing to 1.8 min.", "PBEsol+U search for the lowest filling of the orbitals (48 atoms, 4 k-points, spin-polarised, light settings): 3.4 min on 16 vCPUs (AMD EPYC).", "PBEsol+U relaxation (48 atoms, 12 k-points, spin-polarised, 7 steps): 47 s on 16 vCPUs (AMD EPYC).", "PBEsol+U single point with band energies, 3 runs (48 atoms, 48 k-points, spin-polarised): from 41 s (bands at 11 k-points) to 98 s (bands at 56 k-points) on 16 vCPUs (AMD EPYC), summing to 3.4 min.", "PBEsol+U DFPT permittivity and Born charges with their ground state (48 atoms, 16 k-points, 16-point k-mesh for the field's response in a reduced basis, spin-polarised): 19 min on 32 vCPUs (AMD EPYC).", "phonopy, phonon spectrum and thermal properties from given force constants (24 atoms): 6 s on 4 vCPUs (AMD EPYC).", "phonopy, phonon density of states from given force constants (24 atoms): 3 s on 4 vCPUs (AMD EPYC).", "phonopy, phonon dispersion from given force constants (24 atoms): 1 s on 4 vCPUs (AMD EPYC).", "Together these used 197 vCPU-hours."]}}